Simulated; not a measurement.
{"formula": "SrAcPt2", "space_group": "Amm2", "property": "electric field gradients and quadrupole couplings", "method": {"name": "r²SCAN", "program": "dft", "known_error": "These runs use's own PAW data, which differ from the ground state's."}, "notes": ["The gradients are for atoms at rest. Vzz is the tensor's principal value of largest size. A coupling is the size of eQVzz/h, for the isotope's tabulated quadrupole moment Q (Stone, IAEA, INDC(NDS)-0833, 2021). A site's number counts its element's sites in the structure's order.", "Spin–orbit coupling is left out, which can move the gradients at and beside Pt. In our tests it moved some heavy elements' by next to nothing, and Bi's in Bi₂Se₃ by over half."], "caution": "Some of these results are doubtful; see the notes after them.", "structure": {"cell": {"a": 4.548, "b": 4.172, "c": 11.381}, "sites": [["Sr", "2a", 0, 0, 0], ["Ac", "2b", 0.5, 0, 0.2755], ["Pt", "2a", 0, 0, 0.7212], ["Pt", "2b", 0.5, 0, 0.5573]], "relaxed_in": "r²SCAN", "starting_structure": "a calculated one from the Alexandria database"}, "values": {"sites": {"Sr": {"Vzz_1e21_V_per_m2": -1.44, "asymmetry": 0.36, "isotope": "87Sr", "quadrupole_coupling_size_MHz": 10.6, "highest_NQR_line_MHz": 1.75}, "Ac": {"Vzz_1e21_V_per_m2": 5.36, "asymmetry": 0.84}, "Pt1": {"Vzz_1e21_V_per_m2": 17.8, "asymmetry": 0.43, "Vzz_axis": "along b"}, "Pt2": {"Vzz_1e21_V_per_m2": 13.9, "asymmetry": 0.9, "Vzz_axis": "along b"}}}, "ground_state": {"method": "r²SCAN", "program": "dft", "energy_above_hull_meV_per_atom": 6, "magnetic_order": "none"}, "notes_on_the_results": {"notes": ["By Löwdin's projections in the DFT code, Pt1's d orbitals hold 9.06 electrons, and dxy + dx²−y² − (dxz + dyz)/2 − dz² is −0.01, with z along the axis of Vzz; Pt2's d orbitals hold 9.14 electrons, and dxy + dx²−y² − (dxz + dyz)/2 − dz² is −0.03, with z along the axis of Vzz. These counts move charge from anions to cations, so they compare only between sites with like neighbours, and to about 0.03 electron. A positive imbalance makes Vzz more positive, but uneven p orbitals, which aren't counted, often outweigh it.", "The gradient at Pt1 and Pt2 is what is left of large parts that cancel.", "At Sr and Ac, a coarser mesh of k-points may change the gradient by up to a quarter, or by 0.04 × 10²¹ V/m² where it is small.", "We haven't compared a gradient at Ac, Pt1 and Pt2 with measurement, so the known error doesn't cover it.", "Where the asymmetry is near 1, Vzz's sign and axis say little."]}, "run_times": {"this_property": ["r²SCAN single point with electric field gradients (4 atoms, 9,438 k-points): 41 s on 16 vCPUs (Intel Xeon).", "r²SCAN single point with electric field gradients on a coarser k-mesh as a check (4 atoms, 3,900 k-points): 1.7 min on 4 vCPUs (Intel Xeon).", "r²SCAN single point (4 atoms, 1,944 k-points): 44 s on 4 vCPUs (AMD EPYC).", "Together these used 21 vCPU-minutes."]}}